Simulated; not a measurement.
{"formula": "Y3ScCu4", "space_group": "P4/mmm", "property": "vacancy", "of": {"defect": "Cu vacancy", "site": ["Cu", "2h", 0.5, 0.5, 0.1273], "charge": 0}, "method": {"name": "r²SCAN supercell, relaxed in a fixed cell", "program": "dft", "known_error": "In 25 pure metals the vacancy's energy was 0.3 eV from the measured one on average and up to 1.1 eV off; no alloy or metallic compound was checked, and of magnetic compounds only two oxides, whose O vacancies were 0.3 and 0.9 eV too high."}, "notes": ["It is in a supercell of 64 atoms that repeats every 9.6 Å.", "In the compound the chemical potential of Cu is at most its element's, and wherever it is lower, the vacancy costs less by as much.", "An element's sites are numbered in the order in which the structure lists them."], "values": {"formation_energy_with_its_atom_put_in_its_element_eV": 1.02, "the_same_with_no_atom_moved_eV": 1.03, "element_as": "fcc Cu (space group Fm-3m)", "change_of_net_moment_muB": 0.0}, "structure": {"cell": {"a": 3.405, "c": 13.653}, "sites": [["Y", "1a", 0, 0, 0], ["Y", "2g", 0, 0, 0.2574], ["Sc", "1b", 0, 0, 0.5], ["Cu", "2h", 0.5, 0.5, 0.1273], ["Cu", "2h", 0.5, 0.5, 0.3949]], "relaxed_in": "r²SCAN", "starting_structure": "a calculated one from the Alexandria database"}, "ground_state": {"method": "r²SCAN", "program": "dft", "energy_above_hull_meV_per_atom": 23, "magnetic_order": "none"}, "notes_on_the_results": {"notes": ["Of the sites that DFT relaxed, the cheapest is Cu1.", "Relaxing moves the nearest atoms: 8 Y by 0.02 Å inwards; 5 Cu by 0.03 Å outwards.", "A learned potential (PET-OMat) gave DFT its first guesses, and found no other low minimum by pushing the atoms around this vacancy. Also relaxed: Cu2, 0.22 eV higher (its largest move is Cu's 0.14 Å). That comparison is only on the relaxation's coarser k-points."]}, "run_times": {"this_property": ["The learned potential PET-OMat, relaxations of a supercell with a vacancy (63 atoms, 2 defect positions): 32 s on 16 vCPUs (AMD EPYC).", "r²SCAN relaxation in a fixed cell, 3 runs (18 k-points): from 36 s (63 atoms, 4 steps) to 46 s (64 atoms, 3 steps) on 16 vCPUs (AMD EPYC), summing to 2.0 min.", "r²SCAN single point, 7 runs (63 atoms): from 21 s (18 k-points) to 2.0 min (108 k-points) on 16 vCPUs, summing to 8.2 min.", "r²SCAN single point, 2 runs (8 atoms): 11 s (144 k-points) and 23 s (864 k-points) on 4 vCPUs (Intel Xeon).", "Together these used 2.9 vCPU-hours.", "Its runs, timed or not, include those on the perfect crystal, but not any shared ones behind its element's energy."]}}